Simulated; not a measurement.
{"formula": "Ag3Bi2GeTe6", "space_group": "C2/m", "property": "relaxed structure and formation energy", "method": {"name": "r²SCAN+rVV10", "program": "dft"}, "notes": ["A learned potential took the relaxation's first steps, and DFT finished it. No distortion of lower symmetry was looked for, except any that an order of spins or orbitals brings, so the crystal may be unstable against one.", "The values with spin–orbit coupling rest on a further run, with no atom moved. All the others leave it out. In our tests on four compounds of Pb, formation energies lay 0.12 eV per atom below measured enthalpies on average without the coupling, and 0.03 below with it.", "The hull is built from a list of measured and predicted phases of these elements, in the same method. Most of those were relaxed by a learned potential and then loosely by DFT, which in a few left the potential's cell as it was.", "In our tests the cohesive energies of 22 transition metals missed by 0.4 eV per atom on average, and a compound carries its elements' errors in proportion.", "Without spin–orbit coupling, which lowers free atoms of Tl, Pb, Bi and Po, the cohesive energy is too high.", "The states at the Fermi level are averaged over about 0.1 eV.", "A label such as Ag1 counts that element's sites, in the structure's order.", "Our list of phases has no other structure of this formula, so none was compared."], "structure": {"cell": {"a": 18.572, "b": 4.296, "c": 8.519, "beta": 102.3}, "sites": [["Ag", "2a", 0, 0, 0], ["Ag", "4i", 0.3294, 0, 0.6662], ["Bi", "4i", 0.3366, 0, 0.1719], ["Ge", "2c", 0, 0, 0.5], ["Te", "4i", 0.1602, 0, 0.094], ["Te", "4i", 0.1645, 0, 0.5668], ["Te", "4i", 0.4955, 0, 0.7435]], "relaxed_in": "r²SCAN+rVV10", "before_relaxation": {"source": "a calculated one from the Alexandria database", "space_group": "C2/m", "cell": {"a": 18.751, "b": 4.36, "c": 8.581, "beta": 102.31}, "sites": [["Ag", "2a", 0, 0, 0], ["Ag", "4i", 0.3296, 0, 0.6669], ["Bi", "4i", 0.3364, 0, 0.1719], ["Ge", "2c", 0, 0, 0.5], ["Te", "4i", 0.1605, 0, 0.0936], ["Te", "4i", 0.1649, 0, 0.5672], ["Te", "4i", 0.4952, 0, 0.7442]]}}, "values": {"formation_energy_eV_per_atom": -0.126, "energy_above_hull_meV_per_atom": 39, "cohesive_energy_eV_per_atom": 2.93, "band_gap_eV": 0.0, "states_at_fermi_level_per_eV_per_atom": 0.27, "unenhanced_sommerfeld_coefficient_mJ_per_K2_per_mol_of_atoms": 0.63, "density_g_per_cm3": 7.9, "volume_Å3_per_atom": 27.67, "magnetic_order": "none", "formation_energy_with_spin_orbit_eV_per_atom": -0.095, "band_gap_with_spin_orbit_eV": 0.0, "states_at_fermi_level_with_spin_orbit_per_eV_per_atom": 0.29, "dimensions_of_bonding": 3, "is_polar": false, "nearest_neighbours_Å": {"Ag–Te": 2.91, "Ge–Te": 2.99, "Bi–Te": 3.05}, "neighbours": {"Ag1": "6 Te (2 at 2.91 and 4 at 3.05 Å) [AgTe₆ octahedron, angles 86 to 94°]", "Ag2": "6 Te (4 at 2.94, 1 at 3.00 and 1 at 3.01 Å) [AgTe₆ octahedron, angles 86 to 96°]", "Bi": "6 Te at 3.05 to 3.20 Å [BiTe₆ octahedron, angles 87 to 93°]", "Ge": "6 Te (2 at 2.99 and 4 at 3.00 Å) [GeTe₆ octahedron]", "Te1": "3 Ag (1 at 2.91 and 2 at 2.94 Å) and 3 Bi (2 at 3.13 and 1 at 3.20 Å)", "Te2": "3 Ag (2 at 2.94 and 1 at 3.00 Å), 1 Ge at 2.99 Å and 2 Bi at 3.10 Å", "Te3": "2 Ge at 3.00 Å, 3 Ag (1 at 3.01 and 2 at 3.05 Å) and 1 Bi at 3.05 Å"}, "lowest_mixture_of_other_formulas": [{"formula": "BiGeTe3", "space_group": "P-31m", "share_of_atoms": 0.417, "formation_energy_eV_per_atom": -0.189, "structure_is_by_analogy": true}, {"formula": "Ag2Te", "space_group": "P2_1/c", "share_of_atoms": 0.375, "formation_energy_eV_per_atom": -0.081, "structure_is_from": "the Materials Project"}, {"formula": "Bi2Te3", "space_group": "R-3m", "share_of_atoms": 0.208, "formation_energy_eV_per_atom": -0.268, "structure_is_from": "the Materials Project"}], "energy_above_that_mixture_meV_per_atom": 39}, "notes_on_the_results": {"notes": ["Through its 6 Te, Ag1 shares edges with 6 Ag, 4 Bi and 2 Ge, and corners with 2 Bi and 4 Ge. Through its 6 Te, Ag2 shares edges with 6 Ag, 4 Bi and 2 Ge, and corners with 5 Bi and 1 Ge. Through its 6 Te, Bi shares edges with 6 Ag, 4 Bi and 2 Ge, and corners with 6 Ag. Through its 6 Te, Ge shares edges with 6 Ag, 4 Bi and 2 Ge, and corners with 6 Ag.", "The formation energy is relative to fcc Ag, rhombohedral Bi, diamond Ge and trigonal Te.", "No lower state came from starting with parallel spins."], "on_the_method": {"known_error": "On compounds with a large volume per atom in our tests, it missed measured formation enthalpies by 0.06 eV per atom and volumes by 1.7% on average. Its competing phases and elements may have used any of our builds. Put on one zero, their energies agreed within 0.13 meV per atom in nine of ten, but about one magnetic run in fifty ended in another state."}}, "run_times": {"relaxation_and_ground_state": ["The learned potential PET-MAD, first guess at the structure, which DFT may not use (12 atoms): 12 s on 4 vCPUs (Intel Xeon).", "r²SCAN+rVV10 single point (12 atoms, 36 k-points, spin-polarised): 32 s on 4 vCPUs (Intel Xeon).", "r²SCAN+rVV10 single point, 4 runs (12 atoms): from 8 s (108 k-points, light settings) to 21 s (108 k-points, spin-polarised, light settings) on 16 vCPUs (Intel Xeon), summing to 66 s.", "r²SCAN+rVV10 relaxation (12 atoms, 135 k-points, 6 steps): 25 s on 16 vCPUs (Intel Xeon).", "r²SCAN+rVV10 single point with band energies (12 atoms, 162 k-points, bands at 204 k-points): 30 s on 16 vCPUs (Intel Xeon).", "r²SCAN+rVV10 single point with density of states (12 atoms, 80 k-points, 640-point k-mesh for the density of states): 13 s on 16 vCPUs (AMD EPYC).", "r²SCAN+rVV10+SOC single point with density of states (12 atoms, 80 k-points, 640-point k-mesh for the density of states): 63 s on 16 vCPUs (AMD EPYC).", "Together these used 55 vCPU-minutes."]}}